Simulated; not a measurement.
{"material": "amorphous As₂₇Te₇₃", "nominal_atomic_percent": {"As": 27.0, "Te": 73.0}, "how_its_cells_were_made": "A learned potential (a NEP) cooled 6 melts of about 100 atoms (starting temperature 1200 K) at 0.7 to 2.1 K/ps, under 0.3 GPa, and another, PET-MAD, annealed them. VASP, in r²SCAN+rVV10 without spin, then relaxed each glass's atoms and volume at 0 K. The melts were cooled under a load, which was chosen to bring six trial glasses near their measured densities. So fast a quench leaves more disorder than a real glass has, and the composition may really crystallise or unmix.", "cells": 6, "density": {"method": "The volume that VASP's r²SCAN+rVV10 gave after the learned potential's quench.", "known_error": "It was about 4% under the measured density in 32 chalcogenide glasses and films.", "g_per_cm3": 5.46}, "thermal_conductivity": {"method": "Calculated by the harmonic theory of Allen and Feldman, in r²SCAN+rVV10 without spin, by our plane-wave PAW DFT code. That relaxed each cell's atoms again at its volume, to 0.003 eV/Å, and found its force constants by perturbation theory, at 300 eV and Γ. They were interpolated to 4×4×4 wavevectors, with the long-ranged forces of the Born charges. Those forces are left out in cells 4 and 6, where the filled and empty levels at that k-point, which may be a defect's, lie within 0.5 eV, and the levels there are smeared by 0.05 eV. A mode's diffusivity sums its couplings to the others by the heat flux, and we gave that sum's delta function a Gaussian's standard deviation of 0.26 to 0.28 meV, which is four spacings of the lower half of the modes. The modes have Bose–Einstein statistics, and the structure is frozen at every temperature. Anharmonicity, the long free paths of sound waves, any electrons' heat and a film's interfaces are left out.", "known_error": "It usually reads low, and it failed its check on changes. For about 35 chalcogenide glasses and films at room temperature, it gave a median of about 0.75 of the measured value, and 0.6 to 1.15 for eight in ten. Most bulk selenides read about 0.7, as did Ge₂Sb₂Te₅, the best-measured film, while one laboratory's films and two Te-rich glasses mostly read high. It followed the changes among bulk Ge–Ga–Se glasses, but among like tellurides it did worse than assuming none. Other temperatures are unchecked, and many such glasses soften or crystallise below 600 K.", "numerical_tests": "In tests on about ten chalcogenide cells, another k-point moved the value at 300 K by up to 4%, and the recommended 500 eV by about 1% at most. Leaving out the Born charges' forces lowered it by 2 to 6%. VASP's force constants, with our own sum, gave 7% more in one cell. Twice the atoms moved GeSe₂'s by −1 ± 3%.", "cautions": ["Some of these results are doubtful; see the notes after them."], "at_300_k_w_per_m_k": 0.13, "its_standard_error_over_the_cells": 0.005, "by_cell_at_300_k_w_per_m_k": {"1": 0.149, "2": 0.123, "3": 0.115, "4": 0.136, "5": 0.131, "6": 0.126}, "thermal_diffusivity_at_300_k_mm2_per_s": 0.111, "by_temperature_w_per_m_k": {"100 K": 0.123, "150 K": 0.127, "200 K": 0.129, "250 K": 0.13, "300 K": 0.13, "400 K": 0.13, "500 K": 0.131, "600 K": 0.131}, "notes_on_the_results": {"cautions": ["In cells 1, 5 and 6, some interpolated modes away from Γ are imaginary, and are left out.", "In cell 1, halving or doubling the Gaussian changes the value at 300 K by 10%.", "In cell 1, halving or doubling the Gaussian changes the value at 100 K by 11%."]}}, "minimum_thermal_conductivity": {"method": "Cahill and Pohl's formula, for comparison, with the speeds of sound from Voigt's averages of VASP's r²SCAN+rVV10 elastic constants. For those a learned potential proposed how the ions follow a strain.", "known_error": "It reads high. For about 35 chalcogenides, the value at 300 K was a median 1.3 times the measured one, and 1.1 to 2.1 for eight in ten. Such cells' Young's moduli average about 14% under the measured ones, so the speeds are probably a little low.", "longitudinal_and_transverse_speeds_km_per_s": [2.12, 1.12], "at_300_k_w_per_m_k": 0.23, "at_high_temperature_w_per_m_k": 0.23}, "thermodynamics": {"method": "Our harmonic sums over the same r²SCAN+rVV10 modes of our DFT code, at constant volume.", "known_error": "They weren't checked against measurements. They leave out anharmonicity, expansion, the glass transition and the configurational entropy.", "heat_capacity_j_per_g_k": {"100 K": 0.178, "150 K": 0.199, "200 K": 0.207, "250 K": 0.212, "300 K": 0.214, "400 K": 0.216, "500 K": 0.218, "600 K": 0.218}, "vibrational_entropy_at_300_k_j_per_k_and_mole_of_atoms": 49.0, "zero_point_energy_mev_per_atom": 18.9}, "vibrations": {"method": "Our sums over the same harmonic r²SCAN+rVV10 modes and Allen–Feldman diffusivities of our DFT code, with the cells pooled. A participation ratio is 1 where all atoms share a mode's energy equally.", "known_error": "They weren't checked against measurements. In four cells of various glasses, VASP's wavenumbers agreed within about 5 cm⁻¹ (root mean square). So small a cell describes the lowest band poorly, and overstates a localised mode's participation ratio.", "columns": ["per cent of the modes", "their mean diffusivity in mm²/s", "per cent of the conductivity at 300 K", "their mean participation ratio at Γ", "per cent of the infrared intensity at Γ, by the Born charges of cells 1, 2, 3 and 5"], "by_wavenumber_per_cm": {"0 to 20": [4.2, 0.424, 16.5, 0.42, 2.1], "20 to 40": [13.2, 0.243, 29.6, 0.47, 7.0], "40 to 60": [15.7, 0.167, 24.0, 0.45, 11.9], "60 to 80": [15.1, 0.118, 16.3, 0.42, 14.4], "80 to 100": [10.6, 0.074, 7.2, 0.31, 11.6], "100 to 120": [5.4, 0.035, 1.7, 0.15, 11.9], "120 to 140": [4.8, 0.025, 1.1, 0.11, 10.5], "140 to 160": [6.6, 0.021, 1.2, 0.1, 11.0], "160 to 180": [7.3, 0.014, 0.9, 0.1, 7.6], "180 to 200": [8.5, 0.014, 1.0, 0.1, 6.7], "200 to 220": [5.7, 0.009, 0.4, 0.07, 3.7], "220 to 240": [2.4, 0.002, 0.0, 0.03, 1.4], "240 to 260": [0.6, 0.003, 0.0, 0.03, 0.2], "260 to 280": [0.1, 0.0, 0.0, 0.03, 0.0]}}, "dielectric_response": {"method": "Perturbation theory in r²SCAN+rVV10 by our DFT code, on one shifted k-point, with the ions' part from the harmonic modes at Γ. One soft mode can dominate that part in a cell, so these are medians over cells 1, 2, 3 and 5.", "known_error": "These weren't checked against measurements, and defect levels in a quenched cell's gap can inflate them. In 99 chalcogenide cells the electronic constant was a median 6% above that of a method in VASP, and the static one 9%. In cells 1, 2, 3 and 5, the program warned that the k-points may be too few for this response.", "electronic_dielectric_constant": 16.7, "static_dielectric_constant": 34.4, "mean_born_charges_e": {"As": 1.12, "Te": -0.41}}, "notes_on_the_results": {"remarks": ["1 of the 6 melts showed Bragg peaks at first, and ended amorphous only when cooled again, faster."]}, "run_times": ["r²SCAN+rVV10 relaxation, perturbation theory with a field and Allen–Feldman sums in our DFT code, 4 runs (97 to 103 atoms): 1,242 to 3,957 s each on 16 vCPUs (AMD EPYC).", "r²SCAN+rVV10 relaxation, perturbation theory and Allen–Feldman sums in our DFT code, 2 runs (103 atoms): 3,563 to 3,923 s each on 16 vCPUs (AMD EPYC)."]}